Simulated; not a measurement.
{"formula": "MgAg8Al2", "space_group": "C2/m", "property": "electric field gradients and quadrupole couplings", "method": {"name": "r²SCAN", "program": "dft", "known_error": "In our tests on 74 crystals, 83 quadrupole couplings of various elements lay typically 10% from the measured ones, and within 25% four times in five, though small ones can be far off."}, "notes": ["The gradients are for atoms at rest. Vzz is the tensor's principal value of largest size. A coupling is the size of eQVzz/h, for the isotope's tabulated quadrupole moment Q (Stone, IAEA, INDC(NDS)-0833, 2021). A site's number counts its element's sites in the structure's order."], "caution": "Some of these results are doubtful; see the notes after them.", "structure": {"cell": {"a": 14.46, "b": 4.128, "c": 6.5, "beta": 107.1}, "sites": [["Mg", "2a", 0, 0, 0], ["Ag", "4i", 0.0981, 0, 0.4619], ["Ag", "4i", 0.182, 0, 0.92], ["Ag", "4i", 0.3577, 0, 0.7978], ["Ag", "4i", 0.4529, 0, 0.271], ["Al", "4i", 0.2751, 0, 0.3554]], "relaxed_in": "r²SCAN", "starting_structure": "a calculated one from the Alexandria database"}, "values": {"sites": {"Mg": {"Vzz_1e21_V_per_m2": 0.22, "asymmetry": 0.14, "isotope": "25Mg", "quadrupole_coupling_size_MHz": 1.06, "highest_NQR_line_MHz": 0.315}, "Ag1": {"Vzz_1e21_V_per_m2": 2.53, "asymmetry": 0.01}, "Ag2": {"Vzz_1e21_V_per_m2": 1.89, "asymmetry": 0.32}, "Ag3": {"Vzz_1e21_V_per_m2": 3.05, "asymmetry": 0.91}, "Ag4": {"Vzz_1e21_V_per_m2": 1.42, "asymmetry": 0.21}, "Al": {"Vzz_1e21_V_per_m2": -0.59, "asymmetry": 0.22, "Vzz_axis": "at 26° to its shortest bond (to Ag)", "isotope": "27Al", "quadrupole_coupling_size_MHz": 2.09, "highest_NQR_line_MHz": 0.622}}}, "ground_state": {"method": "r²SCAN", "program": "dft", "energy_above_hull_meV_per_atom": 16, "magnetic_order": "none"}, "notes_on_the_results": {"notes": ["By Löwdin's projections, Al's p orbital along the axis of Vzz holds 1.00 electrons, and the two across it 0.88 each on average. These counts move charge from anions to cations, so they compare only between sites with like neighbours, and to about 0.03 electron. In our tests an imbalance of under 0.2 electron followed the gradient poorly.", "At Mg, Ag1, Ag2, Ag3 and Ag4, a coarser mesh of k-points may change the gradient by up to a quarter, or by 0.04 × 10²¹ V/m² where it is small.", "Where the asymmetry is near 1, Vzz's sign and axis say little."]}, "run_times": {"this_property": ["r²SCAN single point with electric field gradients, 2 runs (11 atoms): 15 s (512 k-points) and 19 s (1,152 k-points) on 16 vCPUs (AMD EPYC).", "r²SCAN single point (11 atoms, 512 k-points): 19 s on 16 vCPUs (AMD EPYC).", "Together these used 14 vCPU-minutes."]}}